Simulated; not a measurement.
{"formula": "Y3Sc7Ni4", "space_group": "C2/m", "property": "electric field gradients and quadrupole couplings", "method": {"name": "r²SCAN", "program": "our DFT code", "known_error": "In our tests on 74 crystals, 83 quadrupole couplings of various elements lay typically 10% from the measured ones, and within 25% four times in five, though small ones can be far off."}, "notes": ["The gradients are for atoms at rest. Vzz is the tensor's principal value of largest size. A coupling is the size of eQVzz/h, for the isotope's tabulated quadrupole moment Q (Stone, IAEA, INDC(NDS)-0833, 2021). A site's number counts its element's sites in the structure's order."], "caution": "Some of these results are doubtful; see the notes after them.", "values": {"sites": {"Y1": {"Vzz_1e21_V_per_m2": 3.28, "asymmetry": 0.63}, "Y2": {"Vzz_1e21_V_per_m2": 3.06, "asymmetry": 0.84}, "Sc1": {"Vzz_1e21_V_per_m2": 2.22, "asymmetry": 0.18, "Vzz_axis": "at 52° to its shortest bond (to Ni)", "isotope": "45Sc", "quadrupole_coupling_size_MHz": 11.8, "highest_NQR_line_MHz": 2.53}, "Sc2": {"Vzz_1e21_V_per_m2": 2.16, "asymmetry": 0.47, "Vzz_axis": "at 89° to its shortest bond (to Ni)", "isotope": "45Sc", "quadrupole_coupling_size_MHz": 11.5, "highest_NQR_line_MHz": 2.41}, "Sc3": {"Vzz_1e21_V_per_m2": -1.88, "asymmetry": 0.58, "Vzz_axis": "towards a neighbouring Ni", "isotope": "45Sc", "quadrupole_coupling_size_MHz": 10.0, "highest_NQR_line_MHz": 2.07}, "Sc4": {"Vzz_1e21_V_per_m2": 1.89, "asymmetry": 0.57, "Vzz_axis": "at 66° to its shortest bond (to Ni)", "isotope": "45Sc", "quadrupole_coupling_size_MHz": 10.0, "highest_NQR_line_MHz": 2.08}, "Ni1": {"Vzz_1e21_V_per_m2": -5.42, "asymmetry": 0.28, "isotope": "61Ni", "quadrupole_coupling_size_MHz": 21.2, "highest_NQR_line_MHz": 10.7}, "Ni2": {"Vzz_1e21_V_per_m2": -5.97, "asymmetry": 0.44, "isotope": "61Ni", "quadrupole_coupling_size_MHz": 23.4, "highest_NQR_line_MHz": 12.1}}}, "structure": {"cell": {"a": 18.076, "b": 3.617, "c": 11.244, "beta": 124.9}, "sites": [["Y", "2a", 0, 0, 0], ["Y", "4i", 0.3151, 0, 0.3254], ["Sc", "2c", 0, 0, 0.5], ["Sc", "4i", 0.1609, 0, 0.3889], ["Sc", "4i", 0.3145, 0, 0.9705], ["Sc", "4i", 0.4931, 0, 0.2696], ["Ni", "4i", 0.1288, 0, 0.8227], ["Ni", "4i", 0.3493, 0, 0.776]], "relaxed_in": "r²SCAN", "starting_structure": "a calculated one from the Alexandria database"}, "ground_state": {"method": "r²SCAN", "program": "our DFT code", "energy_above_hull_meV_per_atom": 89, "magnetic_order": "none"}, "notes_on_the_results": {"notes": ["The gradient at Ni1 and Ni2 is less sure than the known error says. In our repeats of gradients over 0.3 × 10²¹ V/m² that passed our other checks, our DFT code's and VASP's sizes differed by over a quarter at 17 of 48 sites of Ni and 12 of 44 of Ir, against 4% of all others.", "At Y1, Y2, Ni1 and Ni2, a coarser mesh of k-points may change the gradient by up to a quarter, or by 0.04 × 10²¹ V/m² where it is small.", "Where the asymmetry is near 1, Vzz's sign and axis say little."]}, "run_times": {"this_property": ["Our DFT code, r²SCAN single point with electric field gradients, 2 runs (14 atoms): 38 s (375 k-points) and 83 s (648 k-points) on 16 vCPUs (Intel Xeon)."]}}